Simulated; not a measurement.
{"formula": "SrCa2LaIr", "space_group": "P4/mmm", "property": "surface energy and work function", "of": {"face": "(1 0 0)", "terminations": ["SrCa, with CaLaIr at 2.90 Å beneath it as cut", "CaLaIr, with SrCa at 2.90 Å beneath it as cut"]}, "method": {"name": "r²SCAN on a slab", "program": "dft", "known_error": "In our r²SCAN tests, work functions were 0.2 eV too low on average and up to 0.7 (37 faces of 16 crystals), and five elements' mean surface energies within 21% of measurement; compounds' are untested."}, "notes": ["The surface stress is rough: in our test on one face of a metal, it went from 0.8 to 1.9 N/m with the mesh and the thickness.", "The cut breaks 6.3 Sr–Ca (4.00 Å), 6.3 Sr–La (4.09 Å) and 3.1 Ca–Ir (2.90 Å) bonds per nm², for the two new faces together.", "The slab's two sides differ, so its energy and stress are their means, and any pair of numbers is in the order of the terminations.", "The slab is bare and stoichiometric. A learned potential (PET-OMat) chose its cut and starting positions, from which r²SCAN relaxed it, with its middle held. A reconstruction may have been missed, and no other thickness was tried.", "The values leave out spin–orbit coupling."], "structure": {"cell": {"a": 5.791, "c": 5.519}, "sites": [["Sr", "1a", 0, 0, 0], ["Ca", "2e", 0, 0.5, 0.5], ["La", "1c", 0.5, 0.5, 0], ["Ir", "1d", 0.5, 0.5, 0.5]], "relaxed_in": "r²SCAN", "starting_structure": "a calculated one from the Alexandria database", "slab": {"atoms": 15, "thickness_A": 17.4, "surface_cell": {"a": 5.52, "b": 5.79, "gamma": 90.0}}}, "values": {"mean_surface_energy_J_per_m2": 0.58, "work_function_eV": [2.53, 2.8], "mean_tensile_surface_stress_averaged_over_directions_N_per_m": 0.7, "outer_atoms_move_out_from_slab_middle_A": [{"Sr": 0.21, "Ca": -0.17}, {"Ca": 0.15, "La": 0.12, "Ir": -0.14}]}, "ground_state": {"method": "r²SCAN", "program": "dft", "energy_above_hull_meV_per_atom": 28, "magnetic_order": "none"}, "run_times": {"this_property": ["The learned potential PET-OMat, first guess at the structure, which DFT may not use (5 atoms): 11 s on 4 vCPUs (AMD EPYC).", "The learned potential PET-OMat, screening and relaxations of candidate slabs, 4 runs (at most 112 atoms): from 25 s (1 face) to 5.6 min (12 faces) on 16 vCPUs, summing to 7.2 min.", "r²SCAN relaxation in a fixed cell, 5 runs (cell with vacuum): from 19 s (15 atoms, 49 k-points, 4 steps) to 2.2 min (30 atoms, 28 k-points, 6 steps) on 16 vCPUs, summing to 5.7 min.", "r²SCAN single point, 7 runs: from 21 s (15 atoms, 100 k-points, cell with vacuum) to 2.2 min (30 atoms, 50 k-points, cell with vacuum) on 16 vCPUs, summing to 6.3 min.", "r²SCAN single point, 3 runs (5 atoms): from 31 s (1,200 k-points) to 67 s (1,120 k-points) on 4 vCPUs (Intel Xeon), summing to 2.5 min.", "Together these used 5.3 vCPU-hours.", "These runs were for 5 cuts of its faces together."]}}